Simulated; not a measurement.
{"formula": "AgGaTe2", "space_group": "I-42d", "property": "the optical frequencies, with the atoms that move in each", "method": {"name": "lattice dynamics at Γ, starting from the crystal as relaxed in BEEF-vdW", "program": "VASP 6.6.1", "run_in": "BEEF-vdW", "as_run": ["VASP calculated the vibrations at Γ from displacements in BEEF-vdW, for the relaxed crystal."], "in_general": "The harmonic frequencies at the zone centre of the primitive cell are calculated in the ground state's own method and magnetic order, for a metal or an insulator. They leave out the longitudinal shift, anharmonicity and the rest of the zone, so they can't show that a crystal is stable. Against 15 or more crystals' measurements, r²SCAN's and HSE06's highest frequency was typically 2 or 3% off, more if soft. Our DFT code gives the force constants, or VASP the forces on displaced atoms, from which our own scripts take them. The scripts impose the crystal's symmetry and the acoustic sum rule, and find the modes."}, "notes": ["VASP calculated the vibrations at Γ from displacements in BEEF-vdW, for the relaxed crystal."], "structure": {"cell": {"a": 6.502, "c": 12.361}, "sites": [["Ag", "4a", 0, 0, 0], ["Ga", "4b", 0, 0, 0.5], ["Te", "8d", 0.2692, 0.25, 0.125]], "relaxed_in": "BEEF-vdW", "starting_structure": "a measured one from the Crystallography Open Database"}, "values": {"lowest_optical_vibration_at_Γ_in_cm⁻¹": 26, "highest_vibration_at_Γ_without_the_longitudinal_shift_in_cm⁻¹": 186}, "notes_on_the_results": {"notes": ["Optical vibrations at Γ in cm⁻¹, each with the element that has the largest share of its kinetic energy: 26 (×2, 56% Ag), 46 (44% Ag), 52 (69% Ag), 60 (×2, 46% Te), 101 (×2, 57% Ag), 111 (100% Te), 114 (100% Te), 118 (55% Te), 119 (65% Te), 121 (×2, 61% Te), 125 (100% Te), 175 (×2, 60% Ga), 176 (56% Ga), 183 (78% Ga), 186 (×2, 77% Ga). In a polar crystal these are the transverse frequencies.", "Each element's frequency in cm⁻¹, if one of its atoms moved in every primitive cell, all in step, with the other atoms held, as a root mean square over sites and directions: Ag 79, Ga 153 and Te 111. The root mean square of all the frequencies at Γ, with the three acoustic ones as zero, is 117 cm⁻¹."]}, "run_times": {"this_calculation": ["VASP, BEEF-vdW forces in one displaced cell for Γ phonons, 19 runs (8 atoms): from 3.1 min (147 k-points) to 20 min (600 k-points) on 16 vCPUs, summing to 2.8 h."]}}